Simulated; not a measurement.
{"formula": "C28H36O2S4Si2", "space_group": "P-1", "property": "effective masses", "method": {"name": "r²SCAN+rVV10 without spin–orbit coupling or phonons, as the bare bands' conductivity masses, averaged over each edge's carriers at 300 K", "program": "The DFT code and BoltzTraP2 26.3.1", "known_error": "We have no test on crystals of molecules, whose masses depend strongly on the functional, and whose real carriers often hop as small polarons."}, "notes": ["A carrier's mass is the harmonic mean over directions.", "The distance to the next band is the least at one k-point, among the states within 0.1 eV of the edge.", "Values are capped at 50 mₑ. A heavier mass is only rough, and the interpolation's noise can make it far too light."], "caution": "Some of these results are doubtful; see the notes after them.", "structure": {"cell": {"a": 6.325, "b": 7.013, "c": 16.486, "alpha": 82.7, "beta": 85.4, "gamma": 77.36}, "sites": [["H", "2i", -0.0332, 0.1483, 0.1465], ["H", "2i", -0.0259, 0.6021, 0.0576], ["H", "2i", 0.0087, 0.8405, 0.0185], ["H", "2i", 0.0417, 0.5225, 0.7295], ["H", "2i", 0.2488, 0.8964, 0.7844], ["H", "2i", 0.2334, 0.9619, 0.885], ["H", "2i", 0.2071, 0.4371, 0.8133], ["H", "2i", 0.1937, 0.2526, 0.5226], ["H", "2i", 0.2028, 0.6324, -0.0074], ["H", "2i", 0.2034, 0.5398, 0.3647], ["H", "2i", 0.2748, 0.3353, 0.7196], ["H", "2i", 0.2378, 0.3874, 0.1561], ["H", "2i", 0.3088, 0.9824, 0.0706], ["H", "2i", 0.4666, 0.4352, 0.0951], ["H", "2i", 0.4356, 0.4821, 0.1987], ["H", "2i", 0.4955, 0.7752, 0.039], ["H", "2i", 0.4975, 0.6238, 0.4488], ["H", "2i", 0.4907, 0.8338, 0.1405], ["Si", "2i", 0.0265, 0.7956, 0.2024], ["C", "2i", 0.0867, 0.9751, 0.5258], ["C", "2i", 0.1374, 0.9563, 0.8335], ["C", "2i", 0.094, 0.6938, 0.0425], ["C", "2i", 0.1401, 0.3912, 0.7617], ["C", "2i", 0.1487, 0.7729, 0.5679], ["C", "2i", 0.219, 0.0982, 0.5452], ["C", "2i", 0.1881, 0.8193, 0.2896], ["C", "2i", 0.2253, 0.6989, 0.1161], ["C", "2i", 0.262, 0.6751, 0.3526], ["C", "2i", 0.3475, 0.4895, 0.1435], ["C", "2i", 0.3805, 0.0079, 0.5972], ["C", "2i", 0.3885, 0.8306, 0.0905], ["C", "2i", 0.4177, 0.7201, 0.3987], ["C", "2i", 0.4646, 0.9033, 0.3727], ["O", "2i", 0.0696, 0.6316, 0.5655], ["S", "2i", 0.3084, 0.0162, 0.2913], ["S", "2i", 0.3797, 0.7605, 0.628]], "relaxed_in": "r²SCAN+rVV10", "starting_structure": "a measured one from the Crystallography Open Database"}, "values": {"electron_mass_mₑ": 0.92, "electron_masses_by_direction_mₑ": {"along a": 0.31, "at 7° from the normal to the ac plane": 41, "normal to the ab plane": "over 50"}, "electron_density_of_states_mass_mₑ": 2.9, "effective_density_of_conduction_states_at_300_K_per_cm3": 1.3e+20, "conduction_bottom_at": "Γ", "distance_to_the_next_conduction_band_eV": 1.73, "hole_mass_mₑ": 0.61, "hole_masses_by_direction_mₑ": {"along a": 0.2, "at 17° from b": "over 50", "at 12° from the normal to the ab plane": "over 50"}, "hole_density_of_states_mass_mₑ": 3.1, "effective_density_of_valence_states_at_300_K_per_cm3": 1.4e+20, "valence_top_at": "Γ", "distance_to_the_next_valence_band_eV": 1.05}, "ground_state": {"method": "r²SCAN+rVV10", "program": "dft", "energy_above_hull_meV_per_atom": 198, "magnetic_order": "none"}, "notes_on_the_results": {"notes": ["Electrons, whose edge lies at Γ: 0.31 mₑ along a, 40.9 at 7° from the normal to the ac plane and 1800 normal to the ab plane, with a harmonic mean of 0.92. Their density-of-states mass, with all bands and valleys, is 2.94 mₑ. At the edge's own wavevector, the next band lies 1.92 eV higher. Among the states within 0.1 eV of the edge, that vertical distance falls to about 1.73 eV.", "Holes, whose edge lies at Γ: 0.20 mₑ along a, 180 at 17° from b and 420 at 12° from the normal to the ab plane, with a harmonic mean of 0.61. Their density-of-states mass, with all bands and valleys, is 3.08 mₑ. At the edge's own wavevector, the next band lies 1.16 eV lower. Among the states within 0.1 eV of the edge, that vertical distance falls to about 1.05 eV.", "The gap of these bands, 0.38 eV, is well under HSE06's with spin–orbit coupling, 0.68, so a light band's mass is probably too light.", "The remaining notes are on the crystal's structure and ground state.", "In r²SCAN+rVV10, a gap as narrow as this crystal's is often half the real one, or less."]}, "run_times": {"this_property": ["r²SCAN+rVV10 single point with band energies, 7 runs (72 atoms, 40 k-points): from 15 s (bands at 1 k-point) to 3.3 min (bands at 320 k-points) on 16 vCPUs, summing to 9.2 min.", "BoltzTraP2, band interpolation and Boltzmann transport (72 atoms, 2 bands, 611 irreducible k-points): 27 s on 4 vCPUs (AMD EPYC).", "Together these used 2.5 vCPU-hours."]}}